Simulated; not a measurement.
{"formula": "Sr3Al2P4", "space_group": "C2/c", "property": "point defect", "of": {"defect": "Al on P's site", "site": ["P", "8f", 0.1186, 0.3225, 0.0237]}, "method": {"name": "HSE06 supercell at one k-point, with the atoms held where r²SCAN left them after a search in PBEsol, and corrected for its size", "program": "VASP 6.6.1, with our DFT code for the band gap and the permittivities, and pydefect 0.10.1 for the correction", "known_error": "This sort of defect wasn't checked systematically, but donors' levels deeper than 0.1 eV were 0.3 eV from measured ones on average, and anion vacancies' 0.5 eV."}, "notes": ["The remaining notes are on the crystal's structure and ground state.", "The gap in r²SCAN is typically 20 to 30% too narrow, by our tests."], "caution": "Some of these results are doubtful; see the notes after them.", "structure": {"cell": {"a": 13.199, "b": 10.184, "c": 6.682, "beta": 91.21}, "sites": [["Sr", "4e", 0, 0.0983, 0.25], ["Sr", "8f", 0.1226, 0.3692, 0.5427], ["Al", "8f", 0.2051, 0.1231, 0.9197], ["P", "8f", 0.1186, 0.3225, 0.0237], ["P", "8f", 0.1608, 0.0789, 0.5789]], "relaxed_in": "r²SCAN", "starting_structure": "a calculated one from the Materials Project"}, "values": {"host_band_gap_eV": 1.98, "stable_charges": null, "transition_levels": [{"charges": "+4/+1", "above_valence_band_eV": null, "below_conduction_band_eV": null}, {"charges": "+1/0", "above_valence_band_eV": 0.63, "below_conduction_band_eV": 1.35}, {"charges": "0/-1", "above_valence_band_eV": 1.04, "below_conduction_band_eV": 0.94}, {"charges": "-1/-2", "above_valence_band_eV": 1.72, "below_conduction_band_eV": 0.26}]}, "ground_state": {"method": "r²SCAN", "program": "our DFT code", "energy_above_hull_meV_per_atom": 0, "magnetic_order": "none"}, "notes_on_the_results": {"notes": ["Charges from +4 to −2 were calculated, in a supercell of 54 atoms whose images lie 10.2 Å apart. There, at one mean-value k-point, away from Γ, VASP relaxed 27 defect structures with PBEsol, and then, with r²SCAN, the best at each charge that the defect held. A relaxation stops, often at its first step in the second functional, once it is predicted to gain under 4 meV more in the first or 8 meV in the second, and that gain is counted. One that runs out of steps may have up to 50 meV left. The size correction (after Kumagai and Oba) uses a static permittivity of 13.3 to 17.2 by axis. Of two sites it is on the one that is lowest at a charge of −2, by 0.73 eV in PBEsol. Its other charges were started only there, and on another site its levels may differ.", "VASP then ran HSE06 on eight of the defect's structures and on the perfect cell, with the atoms held. Those are the states that were stable in r²SCAN or might become so, and the hybrid hasn't tested any other charge. The valence-band top is the perfect cell's highest level, moved by r²SCAN's step from its k-point to the true top, and the gap of 2.0 eV is HSE06's by our DFT code.", "The study in r²SCAN has these doubts. The closed shell at a charge of +2 came out unstable beside a stable open one, from whose structure it wasn't started. So a lower form or spin of it may have been missed, and its energy and levels aren't settled. The hybrid ran only on its structures, so a level beside a charge of +2 isn't settled here either.", "As the Fermi level rises through the gap, the defect's charge seems to go from +4 to +1, then 0, then −1, then −2. (+4/+1) isn't settled, and came out 0.63 eV above the valence-band top and 1.35 eV below the conduction-band bottom. It takes more than one electron at once (negative U), and there the charge +3 lies 0.64 eV higher and +2 lies 0.20 eV higher. (+1/0) lies 0.63 eV above the valence-band top and 1.35 eV below the conduction-band bottom. (0/−1) lies 1.04 eV above the valence-band top and 0.94 eV below the conduction-band bottom. (−1/−2) lies 1.72 eV above the valence-band top and 0.26 eV below the conduction-band bottom.", "Counting from the valence-band top, the study from r²SCAN's energies, in the same gap, has (+4/+1) at 0.60 eV; (+1/0) at 0.60 eV; (0/−1) at 1.08 eV; (−1/−2) at 1.77 eV. Not all of that study's levels are settled.", "At a charge of −2, it has 2 Al at 2.54 Å and 5 Sr at 3.12 to 3.35 Å, where P had 2 Al at 2.43 Å and 5 Sr at 3.14 to 3.50 Å. At a charge of −1, with one unpaired electron and 37% of the atoms' spin on one Al, it has 2 Al at 2.56 Å and 5 Sr at 3.16 to 3.45 Å, where P had 2 Al at 2.43 Å and 5 Sr at 3.14 to 3.50 Å. At a charge of 0, with two unpaired electrons and 35% of the atoms' spin on one Al, it has 2 Al at 2.64 Å and 5 Sr at 3.21 to 3.62 Å, where P had 2 Al at 2.43 Å and 5 Sr at 3.14 to 3.50 Å. At a charge of +1, with one unpaired electron and 39% of the atoms' spin on one Al, it has 2 Al at 2.57 to 2.71 Å, 1 P at 2.91 Å and 4 Sr at 3.12 to 3.62 Å, where P had 2 Al at 2.43 Å and 4 Sr at 3.14 to 3.25 Å, and lies 0.5 Å off the site. At a charge of +4, it has 3 P at 2.38 to 2.48 Å and 1 Al at 2.73 Å, where P had 2 Al at 2.43 Å and 4 Sr at 3.14 to 3.25 Å (of which 4 Sr are now 3.56 to 5.67 Å away and 1 Al is now 3.06 Å away), and lies 2.3 Å off the site, and one Al atom has moved 3.0 Å away from the defect's site.", "That near the conduction-band bottom, and at so high a charge, (−1/−2) may not lie in the gap at all, given the error of the correction for the cell's size.", "No charge more positive than +4 was calculated, though it may reach one, so a level may be missing. Each charge's spin was chosen at a k-point that splits degenerate levels, and in PBEsol unless another came close there, so a higher one may be the true one. At a charge of +4 it has moved so far that it is really an interstitial beside a vacancy. Only the nearest neighbours are listed, so longer bonds may be left out.", "The remaining notes are on the crystal's structure and ground state.", "Learned potentials relaxed some other structures of this formula and put them higher, and DFT didn't calculate them, so one may still be lower."]}, "run_times": {"this_property": ["Our DFT code, r²SCAN single point (18 atoms, 24 k-points): 9 s on 4 vCPUs (AMD EPYC).", "Our DFT code, HSE06 single point (18 atoms, 36 k-points): 84 s on 32 vCPUs (AMD EPYC).", "Our DFT code, r²SCAN single point with band energies (18 atoms, 50 k-points, bands at 4 k-points): 13 s on 4 vCPUs (AMD EPYC).", "Our DFT code, r²SCAN DFPT Γ-point phonons, permittivity and Born charges with their ground state (18 atoms, 32 k-points, further k-points of its own for the field's response): 81 s on 16 vCPUs (AMD EPYC).", "pydefect, finite-size charge corrections, 39 runs: 2 to 3 s each on 4 vCPUs (AMD EPYC), summing to 94 s.", "Its runs, timed or not, include those on the perfect crystal, and the semilocal search for the defect's structures."]}}